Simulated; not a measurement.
{"formula": "Ca3Zn3Ga", "space_group": "C2/m", "property": "electric field gradients and quadrupole couplings", "method": {"name": "r²SCAN", "program": "dft", "known_error": "In our tests on 74 crystals, 83 quadrupole couplings of various elements lay typically 10% from the measured ones, and within 25% four times in five, though small ones can be far off."}, "notes": ["The gradients are for atoms at rest. Vzz is the tensor's principal value of largest size. A coupling is the size of eQVzz/h, for the isotope's tabulated quadrupole moment Q (Stone, IAEA, INDC(NDS)-0833, 2021). A site's number counts its element's sites in the structure's order."], "structure": {"cell": {"a": 10.769, "b": 4.42, "c": 14.934, "beta": 109.83}, "sites": [["Ca", "4i", 0.0431, 0, 0.3903], ["Ca", "4i", 0.105, 0, 0.921], ["Ca", "4i", 0.2587, 0, 0.2339], ["Zn", "4i", 0.3674, 0, 0.4591], ["Zn", "4i", 0.4026, 0, 0.9213], ["Zn", "4i", 0.4428, 0, 0.7635], ["Ga", "4i", 0.2493, 0, 0.6052]], "relaxed_in": "r²SCAN", "starting_structure": "a calculated one from the Alexandria database"}, "values": {"sites": {"Ca1": {"Vzz_1e21_V_per_m2": 1.09, "asymmetry": 0.18, "isotope": "43Ca", "quadrupole_coupling_size_MHz": 1.08, "highest_NQR_line_MHz": 0.23}, "Ca2": {"Vzz_1e21_V_per_m2": 0.78, "asymmetry": 0.53, "isotope": "43Ca", "quadrupole_coupling_size_MHz": 0.767, "highest_NQR_line_MHz": 0.159}, "Ca3": {"Vzz_1e21_V_per_m2": 0.82, "asymmetry": 0.09, "isotope": "43Ca", "quadrupole_coupling_size_MHz": 0.804, "highest_NQR_line_MHz": 0.172}, "Zn1": {"Vzz_1e21_V_per_m2": 4.32, "asymmetry": 0.67, "isotope": "67Zn", "quadrupole_coupling_size_MHz": 12.7, "highest_NQR_line_MHz": 3.56}, "Zn2": {"Vzz_1e21_V_per_m2": -4.6, "asymmetry": 0.22, "isotope": "67Zn", "quadrupole_coupling_size_MHz": 13.6, "highest_NQR_line_MHz": 4.03}, "Zn3": {"Vzz_1e21_V_per_m2": -4.65, "asymmetry": 0.41, "isotope": "67Zn", "quadrupole_coupling_size_MHz": 13.7, "highest_NQR_line_MHz": 3.98}, "Ga": {"Vzz_1e21_V_per_m2": 5.9, "asymmetry": 0.09, "Vzz_axis": "at 67° to its shortest bond (to Zn)", "isotope": "69Ga", "quadrupole_coupling_size_MHz": 24.4, "highest_NQR_line_MHz": 12.2}}}, "ground_state": {"method": "r²SCAN", "program": "dft", "energy_above_hull_meV_per_atom": 25, "magnetic_order": "none"}, "notes_on_the_results": {"notes": ["By Löwdin's projections, Ga's p orbital along the axis of Vzz holds 1.00 electrons, and the two across it 1.11 each on average. These counts move charge from anions to cations, so they compare only between sites with like neighbours, and to about 0.03 electron. In our tests an imbalance of under 0.2 electron followed the gradient poorly.", "At Ca1, Ca2, Ca3, Zn1, Zn2 and Zn3, a coarser mesh of k-points may change the gradient by up to a quarter, or by 0.04 × 10²¹ V/m² where it is small."]}, "run_times": {"this_property": ["r²SCAN single point with electric field gradients, 2 runs (14 atoms): 18 s (288 k-points) and 32 s (720 k-points) on 16 vCPUs (AMD EPYC).", "r²SCAN single point (14 atoms, 288 k-points): 24 s on 16 vCPUs (AMD EPYC).", "Together these used 20 vCPU-minutes."]}}